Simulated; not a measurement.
{"formula": "GdCdTiSbO7", "space_group": "Imma", "property": "refractive index and optical absorption", "method": {"name": "r²SCAN by independent particles, moved to HSE06's gap, without excitons, local fields, phonons or spin–orbit coupling", "program": "dft", "known_error": "We have no test on magnets, and in our tests on 54 other crystals with direct gaps over 1.2 eV, it missed the refractive index measured below the gap by 3% on average."}, "notes": ["In a magnet one shift for all transitions is crude, and those within an ion's own shell, which colour many such crystals, are missing. If p, d or f levels of Sb form a band edge, spin–orbit coupling mixes them, which can brighten a weak or forbidden transition, though not one that parity forbids, and can shrink the spread between polarisations. r²SCAN misplaces the f levels of Gd, so the transitions from or to them are unreliable.", "The onsets share the error of HSE06's gap. In our tests on 35 oxides of early transition metals to which it gave over 4 eV, HSE06's gap was always wider than the measured one, mostly an edge of absorption, by 1.0 eV on average.", "Coordinates of k are in the reciprocal axes of the conventional cell.", "The remaining notes are on the crystal's structure and ground state.", "In a wide-gap oxide of Ti, V, Nb, Ta, Mo or W, the gap in r²SCAN is typically 0 to 15% below the measured edge of absorption, by our tests.", "r²SCAN can choose the wrong magnetic order, or give one to a crystal that really has none."], "structure": {"cell": {"a": 7.156, "b": 7.381, "c": 10.197}, "sites": [["Gd", "4a", 0, 0, 0], ["Cd", "4c", 0.25, 0.25, 0.25], ["Ti", "4d", 0.25, 0.25, 0.75], ["Sb", "4b", 0, 0, 0.5], ["O", "4e", 0, 0.25, 0.1266], ["O", "4e", 0, 0.25, 0.4222], ["O", "4e", 0, 0.25, 0.8234], ["O", "16j", 0.203, 0.0567, 0.6223]], "relaxed_in": "r²SCAN", "starting_structure": "a calculated one from the Materials Project"}, "values": {"refractive_index_at_long_wavelengths": 2.08, "electronic_permittivity": 4.31, "refractive_index_at_589_nm": 2.13, "refractive_index_at_589_nm_by_polarisation": {"along a": 2.15, "along b": 2.12, "along c": 2.11}, "birefringence_at_long_wavelengths": 0.031, "birefringence_at_589_nm": 0.035, "abbe_number": 29, "onset_of_direct_absorption_at_1_per_μm_eV": 4.8, "onset_above_band_gap_eV": 0.32, "onset_of_direct_absorption_at_10_per_μm_eV": 4.96, "direct_absorption_at_589_nm_per_μm": 0, "efficiency_of_an_ideal_solar_cell_0.5_μm_thick_by_direct_absorption_percent": 0.0}, "ground_state": {"method": "r²SCAN", "program": "dft", "energy_above_hull_meV_per_atom": 0, "magnetic_order": "antiferromagnetic"}, "notes_on_the_results": {"notes": ["Every transition is moved up by 1.21 eV, which makes the least direct gap 4.65 eV, as in HSE06. The band gap in HSE06 is 4.48 eV, and without phonons nothing is absorbed between the two.", "The transition across r²SCAN's least direct gap, at the zone-boundary point k = (0, 0.5, 0.5), is forbidden or nearly so: its Kane energy 2|p|²/m is under 0.01 eV. The first transition at that point whose mean Kane energy is 1 eV or more lies 0.49 eV higher.", "Some polarisation reaches 1 per μm at 4.77 eV, and at 4.86 eV all of them do, a spread of 0.09 eV. By axis, it is first reached at 4.86 eV along a, 4.77 eV along b and 4.80 eV along c.", "Up to 12 eV, the mean ε₂, smoothed by 0.1 eV, has peaks of 4.6 at 6.0 eV and 4.7 at 8.0 eV."]}, "run_times": {"this_property": ["HSE06 single point with band energies (22 atoms, 3×3×3 k-mesh, bands at 5 k-points, spin-polarised): 28 s on 16 vCPUs (AMD EPYC).", "r²SCAN single point with independent-particle optics (22 atoms, 144 k-points, 72-point k-mesh for the optics, 202 bands, k·p interpolation between the k-points, spin-polarised): 2.2 min on 16 vCPUs (Intel Xeon).", "r²SCAN single point with independent-particle optics (22 atoms, 144 k-points, 1 k-point for the optics, 68 empty bands, spin-polarised): 1.9 min on 16 vCPUs (Intel Xeon).", "Together these used 72 vCPU-minutes."]}}